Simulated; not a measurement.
{"formula": "AcAlI", "space_group": "P-3m1", "property": "band gap", "method": {"name": "HSE06, without phonons or spin–orbit coupling", "program": "dft", "known_error": "In our tests HSE06 left no gap in two magnets that are measured to have one of about 1 eV or more."}, "notes": ["The calculation keeps the crystal's symmetry, so it could miss a gap that needs orbitals or charges to order, or atoms to pair.", "The remaining notes are on the crystal's structure and ground state.", "Without a U, r²SCAN+rVV10 can turn an insulating oxide or halide with moments into a metal."], "caution": "The crystal's structure or ground state is in some doubt; see the notes after the results.", "values": {"band_gap_eV": 0.0}, "structure": {"cell": {"a": 4.508, "c": 12.28}, "sites": [["Al", "2d", "1/3", "2/3", 0.0103], ["Ac", "2c", 0, 0, 0.1865], ["I", "2d", "1/3", "2/3", 0.6356]], "relaxed_in": "r²SCAN+rVV10", "starting_structure": "a calculated one, made by putting other elements into a structure from the Materials Project or the Crystallography Open Database and relaxing it with the learned potential PET-OMat"}, "ground_state": {"method": "r²SCAN+rVV10", "program": "dft", "energy_above_hull_meV_per_atom": 0, "band_gap_eV": 0.0, "band_gap_with_spin_orbit_eV": 0.0, "magnetic_order": "ferromagnetic", "kind_of_order_is_decided_in_this_method": false}, "notes_on_the_results": {"notes": ["Neither spin has a gap at the Fermi level in HSE06.", "The remaining notes are on the crystal's structure and ground state.", "The magnetic order is undecided, since a rougher run with opposed spins, which are slight within the atomic spheres, ended near or below parallel spins and wasn't followed up. DFT often gives a metal weak moments that the real one lacks, so this one's may not be real."]}, "run_times": {"this_property": ["HSE06 single point (6 atoms, 72 k-points, spin-polarised): 28 s on 16 vCPUs (AMD EPYC)."]}}